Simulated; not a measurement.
{"formula": "Cs2TcI2Br4", "space_group": "I4/mmm", "property": "altermagnetism and spin splitting", "method": {"name": "r²SCAN+rVV10", "program": "dft", "known_error": "Its classing of a given order agreed with a second analysis for all 137 antiferromagnets in our tests, so it is as sure as the calculated order and structure."}, "notes": ["In the calculated order, spins are opposed in all of the Tc–Tc pairs at 7.65 Å and in none at 7.84 Å. The real crystal's pattern can be another.", "The values leave out spin–orbit coupling.", "The remaining notes are on the crystal's structure and ground state.", "Without a U, the gap in r²SCAN+rVV10 of a compound with moments on an open d shell can be several times too narrow.", "With spin–orbit coupling a gap in r²SCAN+rVV10 is usually too narrow, so it needn't be nearer the real one than the gap without.", "r²SCAN+rVV10 can choose the wrong magnetic order, or give one to a crystal that really has none."], "values": {"is_altermagnet": false, "largest_spin_moment_within_a_sphere_μB": 2.22}, "structure": {"cell": {"a": 7.836, "c": 10.555}, "sites": [["Cs", "4d", 0, 0.5, 0.25], ["Tc", "2a", 0, 0, 0], ["I", "4e", 0, 0, 0.2597], ["Br", "8h", 0.2281, 0.2281, 0]], "relaxed_in": "r²SCAN+rVV10", "starting_structure": "a calculated one from the Alexandria database"}, "ground_state": {"method": "r²SCAN+rVV10", "program": "dft", "energy_above_hull_meV_per_atom": 7, "magnetic_order": "antiferromagnetic"}, "notes_on_the_results": {"notes": ["It isn't an altermagnet, since a translation takes one spin's atoms to the other's, which makes the two spins' bands the same at every k-point. None of the orders that were searched is one."]}}